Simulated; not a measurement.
{"formula": "YCuAu4Zn2", "space_group": "R-3m", "property": "relaxed structure and formation energy", "method": {"name": "r²SCAN", "program": "our DFT code", "known_error": "On alloys and other crystals with few anions or none in our tests, it missed measured formation enthalpies by 0.05 eV per atom and volumes by 1.5% on average. Its competing phases and elements may have used any of our builds. Put on one zero, their energies agreed within 0.13 meV per atom in nine of ten, but about one magnetic run in fifty ended in another state."}, "notes": ["A learned potential took the relaxation's first steps, and DFT finished it. No distortion of lower symmetry was looked for, except any that an order of spins or orbitals brings, so the crystal may be unstable against one.", "The values with spin–orbit coupling rest on a further run, with no atom moved. All the others leave it out. In our tests on six compounds, our DFT code and VASP differed by 0.01 eV per atom on average in the coupling's effect on the formation energy.", "The hull is built from a list of measured and predicted phases of these elements, in the same method. Most of those were relaxed by a learned potential and then loosely by DFT, which in a few left the potential's cell as it was.", "In our tests the cohesive energies of 22 transition metals missed by 0.4 eV per atom on average, and a compound carries its elements' errors in proportion.", "The states at the Fermi level are averaged over about 0.1 eV.", "A label such as Au1 counts that element's sites, in the structure's order.", "The formation energy is relative to hcp Y (ferromagnetic in r²SCAN, unlike the real metal; the moments lower that metal by about 40 meV per Y atom), fcc Cu, fcc Au and hcp Zn.", "Our list of phases has no other structure of this formula, so none was compared."], "values": {"formation_energy_eV_per_atom": -0.417, "energy_above_hull_meV_per_atom": 63, "cohesive_energy_eV_per_atom": 3.5, "band_gap_eV": 0.0, "states_at_fermi_level_per_eV_per_atom": 0.37, "unenhanced_sommerfeld_coefficient_mJ_per_K2_per_mol_of_atoms": 0.87, "density_g_per_cm3": 12.56, "volume_Å3_per_atom": 17.7, "magnetic_order": "none", "formation_energy_with_spin_orbit_eV_per_atom": -0.429, "band_gap_with_spin_orbit_eV": 0.0, "states_at_fermi_level_with_spin_orbit_per_eV_per_atom": 0.37, "dimensions_of_bonding": 3, "is_polar": false, "nearest_neighbours_Å": {"Cu–Au": 2.62, "Au–Zn": 2.64, "Y–Au": 3.01}, "neighbours": {"Y": "8 Au (6 at 3.01 and 2 at 3.34 Å) and 6 Zn at 3.48 Å", "Cu": "8 Au (2 at 2.62 and 6 at 2.69 Å) and 6 Zn at 3.14 Å", "Au1": "3 Cu at 2.69 Å, 4 Zn (3 at 2.70 and 1 at 2.78 Å), 6 Au (3 at 3.05 and 3 at 3.12 Å) and 1 Y at 3.34 Å", "Au2": "1 Cu at 2.62 Å, 3 Zn at 2.64 Å, 3 Y at 3.01 Å and 3 Au at 3.05 Å", "Zn": "7 Au (3 at 2.64, 3 at 2.70 and 1 at 2.78 Å), 3 Cu at 3.14 Å and 3 Y at 3.48 Å"}, "lowest_mixture_of_other_formulas": [{"formula": "YAu4Zn2", "space_group": "I4/mmm", "share_of_atoms": 0.875, "formation_energy_eV_per_atom": -0.548, "structure_is_by_analogy": true}, {"formula": "Cu", "share_of_atoms": 0.125}], "energy_above_that_mixture_meV_per_atom": 63}, "structure": {"cell": {"a": 4.383, "c": 25.537}, "sites": [["Y", "3a", 0, 0, 0], ["Cu", "3b", 0, 0, 0.5], ["Au", "6c", 0, 0, 0.131], ["Au", "6c", 0, 0, 0.3974], ["Zn", "6c", 0, 0, 0.2397]], "relaxed_in": "r²SCAN", "before_relaxation": {"source": "a calculated one from the Alexandria database", "space_group": "R-3m", "cell": {"a": 4.429, "c": 25.884}, "sites": [["Y", "3a", 0, 0, 0], ["Cu", "3b", 0, 0, 0.5], ["Au", "6c", 0, 0, 0.1311], ["Au", "6c", 0, 0, 0.3964], ["Zn", "6c", 0, 0, 0.2403]]}}, "notes_on_the_results": {"notes": ["No lower state came from starting with parallel spins."]}, "run_times": {"relaxation_and_ground_state": ["The learned potential PET-MAD, first guess at the structure, which DFT may not use (8 atoms): 13 s on 4 vCPUs (AMD EPYC).", "Our DFT code, r²SCAN single point, 5 runs (8 atoms): from 10 s to 33 s (both of those: 256 k-points, spin-polarised, light settings) on 4 vCPUs, summing to 91 s.", "Our DFT code, r²SCAN relaxation (8 atoms, 338 k-points, 6 steps): 8 s on 16 vCPUs (AMD EPYC).", "Our DFT code, r²SCAN single point with band energies (8 atoms, 392 k-points, bands at 180 k-points): 9 s on 16 vCPUs (AMD EPYC).", "Our DFT code, r²SCAN single point with density of states (8 atoms, 196 k-points, 1,568-point k-mesh for the density of states): 19 s on 4 vCPUs (AMD EPYC).", "Our DFT code, r²SCAN+SOC single point with density of states (8 atoms, 196 k-points, 1,568-point k-mesh for the density of states): 20 s on 16 vCPUs (AMD EPYC).", "Together these used 18 vCPU-minutes."]}}